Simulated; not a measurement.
{"formula": "Ca2SiO4", "space_group": "P2_1/c", "property": "core-level shift in X-ray photoemission", "of": {"line": "O 1s", "reference": "IrO₂, in space group 136"}, "method": {"name": "r²SCAN without spin–orbit coupling, with a core electron taken out of one atom in a supercell of 56 atoms, and the valence electrons relaxed (ΔSCF). Our own script subtracts the reference crystal's result", "program": "VASP 6.6.1, with our DFT code and pydefect 0.10.1 for a charged supercell's images", "known_error": "In our tests on 16 lines of oxides with a gap, 11 shifts were 0.4 to 1.5 eV above the measured ones, by 1.1 on average, and the others, which were Ti's and those of the narrow-gap Bi₂O₂Se, were up to 0.8 below them."}, "notes": ["The hole leaves the supercell charged. The screening part includes a correction of +0.75 eV for its periodic images, with the electrons' permittivity of 3.1 that our DFT code gives in r²SCAN.", "Counted from the valence band's top, as the known error's measurements of such crystals are too, a shift tells as much of that top as of the atom's charge. Counted from the Fermi level, as most spectra are, the line would lie higher by up to that top's real distance from the conduction band. The top is r²SCAN's, whose error differs between kinds of state, so a small shift between two crystals with unlike tops may be the functional's.", "The sites of O are numbered as the structure lists them, and a value without a site is the mean over its atoms.", "A positive shift is a higher binding energy than the reference's. The initial-state part is from the level's depth in the ground state, and the screening part is positive where the hole is screened less well than in the reference. Satellites, vibrations and surfaces are left out.", "The level's depth is from the crystal's own cell, and the screening part from two runs of the supercell with the same settings, with the hole and without. There the hole's atom is a species of its own, and the others may have softer PAW files.", "The reference was calculated at its measured structure.", "The remaining notes are on the crystal's structure and ground state.", "A real form can lie above another if it is made at high pressure or temperature. DFT can also misrank two forms, as r²SCAN puts rutile above anatase, and hcp Co above bcc.", "The gap in r²SCAN is typically 20 to 30% too narrow, by our tests."], "values": {"binding_energy_from_the_valence_band_top_eV": 528.56, "binding_energy_shift_eV": -1.44, "initial_state_part_eV": -3.88, "screening_part_eV": 2.44, "binding_energy_from_the_valence_band_top_by_site_eV": {"O1": 528.62, "O2": 528.64, "O3": 528.29, "O4": 528.68}, "binding_energy_shift_by_site_eV": {"O1": -1.38, "O2": -1.36, "O3": -1.71, "O4": -1.32}, "initial_state_part_by_site_eV": {"O1": -3.81, "O2": -3.75, "O3": -4.19, "O4": -3.76}, "screening_part_by_site_eV": {"O1": 2.43, "O2": 2.39, "O3": 2.49, "O4": 2.44}, "counted_from": "the valence band's top", "reference_counted_from": "the Fermi level"}, "structure": {"cell": {"a": 5.505, "b": 6.738, "c": 10.387, "beta": 117.03}, "sites": [["Ca", "4e", 0.017, 0.0023, 0.2985], ["Ca", "4e", 0.2952, 0.6562, 0.5688], ["Si", "4e", 0.3494, 0.2184, 0.5817], ["O", "4e", 0.1499, 0.1679, 0.1375], ["O", "4e", 0.2752, 0.1704, 0.9271], ["O", "4e", 0.2755, 0.5138, 0.0583], ["O", "4e", 0.3287, 0.7501, 0.3066]], "relaxed_in": "r²SCAN", "starting_structure": "a measured one from the Crystallography Open Database"}, "ground_state": {"method": "r²SCAN", "program": "our DFT code", "energy_above_hull_meV_per_atom": 14, "magnetic_order": "none"}, "notes_on_the_results": {"notes": ["The remaining notes are on the crystal's structure and ground state.", "The crystal lies 14 meV per atom above another structure of this formula, a measured one (COD 9014595) in space group Pnma."]}, "run_times": {"this_property": ["Our DFT code, r²SCAN DFPT permittivity and Born charges with their ground state (28 atoms, 30 k-points, 30-point k-mesh for the density and further k-points of its own for the field's response): 10 s on 16 vCPUs (AMD EPYC).", "pydefect, image-charge correction: 2 s on 4 vCPUs (AMD EPYC).", "Its runs, timed or not, include those on its reference."]}}